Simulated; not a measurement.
{"formula": "PtS2", "space_group": "R-3m", "property": "phonon spectrum", "method": {"name": "harmonic phonons by finite displacements in r²SCAN+rVV10", "program": "Our DFT code for the forces and phonopy 4.13 for the interpolation, with our own scripts for the force constants and sums", "known_error": "In our tests of r²SCAN, 11 of 136 crystals with a measured structure had an imaginary mode, and in 7 crystals whose lowest mode was at 20i to 73i cm⁻¹, VASP's lay within 9 cm⁻¹ of it."}, "notes": ["The force constants are from frozen waves at 8 distinct wavevectors, on a superlattice that is at least 14 Å across.", "The LO–TO splitting is from Born charges and ε∞ found by perturbation theory in our DFT code with r²SCAN.", "The zone's boundary is listed only where a wave doubles the cell.", "The dispersion's lines are in the reciprocal axes of the conventional cell, and run from Γ up to the wave that doubles the primitive cell. A point with * is interpolated, which is least sure for the lowest branches, and can make a real mode imaginary. At ζ = 0 the longitudinal modes have their shift for that direction.", "A negative frequency is an imaginary one.", "Wavevectors q are in the reciprocal axes of the conventional cell.", "The values leave out spin–orbit coupling.", "The remaining notes are on the crystal's structure and ground state.", "The gap in r²SCAN+rVV10 is typically 20 to 30% too narrow, by our tests."], "caution": "Some of these results are doubtful; see the notes after them.", "values": {"has_imaginary_modes": true, "most_imaginary_frequency_cm-1": -16, "most_imaginary_at": "q = (0, 0, 3/2)", "highest_frequency_cm-1": 364, "optical_frequencies_at_gamma_cm-1": [300, 300, 318, 318, 326, 344], "frequencies_at_zone_boundary_cm-1": {"q = (0, 0, 3/2)": [-16, -16, 34, 301, 301, 315, 315, 330, 340], "q = (1/2, 0, 1/2)": [104, 134, 203, 279, 288, 314, 324, 328, 352], "q = (0, 1/2, 1)": [107, 134, 202, 287, 287, 317, 317, 330, 352]}, "dispersion_cm-1": {"(ζ, 0, 0)": {"ζ = 0": [0, 0, 0, 300, 300, 318, 326, 333, 344], "ζ = 1/8*": [-15, 40, 68, 298, 302, 316, 324, 330, 353], "ζ = 3/8*": [89, 119, 182, 285, 295, 312, 319, 329, 359], "ζ = 3/4": [54, 82, 130, 293, 303, 311, 319, 331, 359], "ζ = 9/8*": [26, 39, 65, 299, 303, 314, 320, 332, 349], "ζ = 3/2": [107, 134, 202, 287, 287, 317, 317, 330, 352]}, "(ζ, ζ, 0)": {"ζ = 0": [0, 0, 0, 300, 300, 318, 326, 333, 344], "ζ = 1/24*": [-13, 23, 40, 299, 301, 317, 327, 330, 348], "ζ = 1/6*": [51, 104, 144, 293, 307, 308, 323, 324, 362], "ζ = 1/4": [90, 151, 183, 286, 304, 305, 316, 326, 362], "ζ = 1/3*": [107, 180, 181, 288, 296, 300, 323, 323, 364], "ζ = 1/2": [107, 134, 202, 287, 287, 317, 317, 330, 352]}, "(0, 0, ζ)": {"ζ = 0": [0, 0, 0, 300, 300, 318, 318, 326, 344], "ζ = 3/8*": [-6, -6, 13, 300, 300, 318, 318, 327, 344], "ζ = 3/4*": [-11, -11, 24, 300, 300, 317, 317, 328, 342], "ζ = 9/8*": [-14, -14, 31, 301, 301, 316, 316, 330, 341], "ζ = 3/2": [-16, -16, 34, 301, 301, 315, 315, 330, 340]}}, "density_of_states": {"bin_width_cm-1": 20, "percent_of_modes": [1, 2, 2, 3, 5, 5, 4, 3, 3, 5, 0, 0, 0, 0, 15, 25, 15, 7, 4], "percent_imaginary": 0.3}, "mean_frequency_cm-1": null, "zero_point_energy_meV_per_atom": null, "vibrational_entropy_J_per_K_mol_atoms": null, "isochoric_heat_capacity_J_per_K_mol_atoms": null}, "measured": ["Measured on PtS2 (P-3m1): highest zone-centre phonon 343 cm⁻¹ (film, Raman)."], "structure": {"cell": {"a": 3.523, "c": 18.561}, "sites": [["Pt", "3a", 0, 0, 0], ["S", "6c", 0, 0, 0.4005]], "relaxed_in": "r²SCAN+rVV10", "starting_structure": "a calculated one from the Alexandria database"}, "ground_state": {"method": "r²SCAN+rVV10", "program": "our DFT code", "energy_above_hull_meV_per_atom": 38, "magnetic_order": "none"}, "notes_on_the_results": {"notes": ["There are imaginary modes at 1 of the 8 wavevectors that were calculated. The lowest calculated mode is 16i cm⁻¹ at q = (0, 0, 3/2). It has 75% of its kinetic energy on Pt and 25% on S, and moves the atoms mostly perpendicular to c. So the crystal would probably distort at 0 K, unless zero-point motion prevents it. Heat can make such a structure stable, which harmonic phonons can't show.", "The optical frequencies at Γ are without the shift of the longitudinal modes, which takes none above the highest.", "The sums over the modes don't count as values, since they need every mode to be real. With every imaginary mode, which is 0.3% of all, taken as a real one of the same size, the sums over the zone give a mean frequency of 250 cm⁻¹, a zero-point energy of 46.5 meV per atom, and at 298 K an entropy of 25.6 and a heat capacity of 21.8 J/(K·mol of atoms). The lowest gap in the spectrum runs from 203 to 279 cm⁻¹.", "The remaining notes are on the crystal's structure and ground state.", "The crystal lies 38 meV per atom above another structure of this formula, a measured one (COD 1541044) in space group P-3m1."]}, "run_times": {"this_property": ["Our DFT code, r²SCAN+rVV10 single point, 15 runs: from 5 s (3 atoms, 512 k-points) to 15 s (6 atoms, 256 k-points) on 4 vCPUs (AMD EPYC), summing to 3.0 min.", "Our DFT code, r²SCAN+rVV10 single point, 12 runs (12 atoms, 128 k-points): 11 to 15 s each on 16 vCPUs (AMD EPYC), summing to 2.5 min.", "Our DFT code, r²SCAN DFPT permittivity and Born charges with their ground state (3 atoms, 256 k-points, further k-points of its own for the field's response): 28 s on 4 vCPUs (AMD EPYC).", "phonopy, phonon spectrum and thermal properties from given force constants (3 atoms): 2 s on 4 vCPUs (AMD EPYC).", "phonopy, phonon density of states from given force constants (3 atoms): 2 s on 4 vCPUs (AMD EPYC).", "phonopy, phonon dispersion from given force constants (3 atoms): 2 s on 4 vCPUs (AMD EPYC).", "Together these used 54 vCPU-minutes."]}}